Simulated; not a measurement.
{"formula": "Ca2YbBN3", "space_group": "P4/mmm", "property": "magnetic ground state among collinear orders", "method": {"name": "r²SCAN", "program": "dft", "known_error": "On compounds of Ce, Yb and the actinides in our tests, it told rightly whether a magnet has a net moment or is an antiferromagnet in 29 of 41, and gave moments to 30 of 43 that have no magnetic order. Its competing phases and elements may have used any of our builds. Put on one zero, their energies agreed within 0.13 meV per atom in nine of ten, but about one magnetic run in fifty ended in another state."}, "notes": ["The moments are spins alone, and a site's is that within a sphere whose radius is about 0.4 of its atom's shortest bond.", "The values with spin–orbit coupling rest on a further run, with no atom moved and the spins started along c. All the others leave it out.", "r²SCAN binds trivalent Yb too weakly, by about 0.6 eV for each Yb atom beyond its usual error, and divalent YbCl₂ by 0.4, in our tests against measurement."], "caution": "Some of these results are doubtful; see the notes after them.", "structure": {"cell": {"a": 3.516, "c": 7.966}, "sites": [["Ca", "2g", 0, 0, 0.2858], ["Yb", "1c", 0.5, 0.5, 0], ["B", "1d", 0.5, 0.5, 0.5], ["N", "1a", 0, 0, 0], ["N", "2h", 0.5, 0.5, 0.3295]], "relaxed_in": "r²SCAN", "starting_structure": "a calculated one from the Open Quantum Materials Database"}, "values": {"magnetic_order": "antiferromagnetic", "kind_of_order_is_decided_in_this_method": true, "net_moment_μB_per_formula_unit": 0.0, "site_moments_μB": {"Yb": [0.24, -0.24]}, "with_spin_orbit": {"sizes_of_spin_moments_μB": {"Yb": 0.15}}, "without_it_on_the_same_k_points": {"sizes_of_spin_moments_μB": {"Yb": 0.24}}, "list_of_orders": [{"order": "the ground state's order (spins opposed in half of the Yb–Yb pairs at 3.51 Å, all at 4.97 Å and half at 7.97 Å)", "energy_meV_per_magnetic_atom": -4.5}, {"order": "spins opposed in half of the Yb–Yb pairs at 3.51 Å, all at 4.97 Å and all at 7.97 Å", "energy_meV_per_magnetic_atom": -4.5}, {"order": "spins opposed in half of the Yb–Yb pairs at 3.51 Å, all at 4.97 Å and none at 7.97 Å", "energy_meV_per_magnetic_atom": -3.3}, {"order": "parallel spins", "energy_meV_per_magnetic_atom": -1.4}, {"order": "no moments", "energy_meV_per_magnetic_atom": 0}]}, "ground_state": {"method": "r²SCAN", "program": "dft", "energy_above_hull_meV_per_atom": 17}, "notes_on_the_results": {"notes": ["By their coarse meshes of k-points, the list's energies can be several meV off.", "Spins are opposed in half of the Yb–Yb pairs at 3.52 Å and in all at 4.97 Å. The pairs that N bridges at over 140° are Yb–N–Yb at 4.97 Å (180°), all opposed. Only some starts reach its moments, and DFT often gives such a metal moments that the real one lacks, so this one's may not be real.", "This is the lowest state found from eight collinear starts. The list's distances and energies, per Yb, are from rougher runs with fewer k-points, on the structure relaxed from parallel spins. With the two compared states relaxed and with the full k-points, this state lies 5.6 meV per Yb below the state without moments.", "r²SCAN puts ytterbium's filled 4f states too high, which often closes a gap. In that functional the crystal's electrons nearly fill whole bands, so the real one may well be a semiconductor.", "Spin–orbit coupling takes the ground state's density of states at the Fermi level from 0.56 to 0.79 per eV per atom. So large a change may come from a sharp peak, and is then unreliable.", "Its moment on Yb probably comes from its 4f states lying too high, since divalent Yb has none."]}}